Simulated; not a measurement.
{"step": "Me-amd* → CH3NC(CH2)NCH3* + H*", "abbreviations": {"Me-amd": "N,N'-dimethylacetamidinate, C4H9N2"}, "face": "Ru(10-11)", "about": "Part of a network of reactions for the thermal atomic layer deposition of Ru on itself. The slab was cut from the crystal at rev-vdW-DF2's lattice (a = 2.711, c = 4.276 Å), and is 6.5 Å thick, with its lowest 50% of atoms held. In rev-vdW-DF2 its surface energy is 10% above that of the lowest face that was tried, (0001). In rev-vdW-DF2's tests of this slab with Cl, CO and an adatom, a finer k-mesh than the energies' moved an energy of adsorption by up to 0.02 eV (1.0%), a wider cell (where the site was the same) by 0.008 eV (0.4%), and more held layers by 0.09 eV (4.8%), where the percentages are of those energies' mean size.", "method": "Plane-wave PAW DFT in our DFT code. rev-vdW-DF2 made the structures and vibrations, from starts that learned potentials proposed, and r²SCAN+rVV10, optB88-vdW and RPBE are single points on those structures. optB88-vdW is close kin to rev-vdW-DF2, so their agreement shows little, and RPBE has no dispersion, so it binds large fragments too weakly. A star marks what is adsorbed. Each fragment is alone in its cell on a clean face, where a film that grows is crowded and rough. Energies are electronic, with no zero-point energy unless they say so. The slab is Ru56, with its lowest 28 atoms held, in a cell of 0.93 nm² by 22.5 Å, with a dipole correction. Its k-mesh is 2×2 shifted for structures and 3×3 for energies, which are extrapolated from a Gaussian smearing of 0.2 eV. Each energy had a search for lower electronic states. rev-vdW-DF2's also tested for a magnet, and the other methods have spin only where it found one. Wavenumbers are with the slab held still, so by the reduced mass the stretch of a bond to one of its atoms is too low, by up to about half where that atom is much the lighter. Reactants and products are each at their lowest found, and apart, from runs that aren't among those timed here. Atoms count as bonded within 1.22 times the sum of their covalent radii plus 0.1 Å, and hollows of different stacking aren't told apart.", "search": "The learned potential PET-MAD began 18 scans and 40 guesses with the bonds half made, and refined the lowest, which it also tried at 24 other places. Another learned potential climbed from 32 copies of the lowest tops. DFT tried 3 of the lowest paths, and a lower one may exist. Moves between sites and conformers are taken to be faster than the step. One calculator jumped between all these structures, which is the likely cause of any warning on its trajectory's energy.", "known_errors": ["Against 15 barriers of small molecules on Ru, Rh, Ir and NiAl, derived from measurements (three are those of functionals that match molecular beams, one of them RPBE), the mean absolute error was 0.41 eV (46% of the mean size) in rev-vdW-DF2, 0.50 (55%) in r²SCAN+rVV10, 0.35 (39%) in optB88-vdW and 0.16 (18%) in RPBE. On average rev-vdW-DF2 put the 7 from the gas 0.56 eV (77%) too low, the 5 splittings on the surface 0.29 eV (31%) too low and the 3 recombinations 0.28 eV (22%) too high. In rev-vdW-DF2, 29 differences between them of over 0.2 eV (0.87 on average) were 58% off, and 86% had the right sign. So rev-vdW-DF2 missed our pass mark (0.2 eV and 25%, with differences under 50% off and 85% right in sign). RPBE met it. Trends between faces are barely tested. No measured case had a halogen, a precursor or a large ligand, or was on Mo or a silicide.", "A random 162 steps were searched again on PET-MAD alone, about three times as hard and from another seed. In rev-vdW-DF2 its top was over 0.1 eV lower (about 14% of a typical barrier) in 24, and that much higher in 11. Only 10 of the lower ones were converged saddles that lead to the products, and those were at most 0.5 eV lower.", "As a test of the program alone, VASP made r²SCAN+rVV10 single points on the same structures for 1099 steps of smaller fragments without spin. Its barriers differed from our DFT code's by a mean 0.004 eV (0.6% of their mean size), and by at most 0.03."], "outcome": "The top is a saddle that was converged on DFT's forces, with a negative curvature along its mode. DFT relaxations from its two sides gave the structures before and after it. Those could stop at 0.05 eV/Å, so either may be a shelf and no true minimum.", "top_above_the_reactants_eV": {"rev-vdW-DF2": 0.63, "r²SCAN+rVV10": 0.64, "optB88-vdW": 0.76, "RPBE": 0.82, "range": "0.19 eV, 27% of their mean size (0.13 eV without RPBE)"}, "reaction_energy_eV": {"rev-vdW-DF2": -0.18, "r²SCAN+rVV10": -0.24, "optB88-vdW": -0.06, "RPBE": 0.03, "range": "0.27 eV, 212% of their mean size (0.18 eV without RPBE)", "signs": "too near zero to tell"}, "rates": {"about": "By transition-state theory, at kT/h over the highest in free energy of the top and the two sides, with no tunnelling, diffusion or count of equivalent paths. Where two fragments meet, a constant is per site, and is to be multiplied by both coverages. The adsorbate's atoms vibrate harmonically on a rigid slab, with imaginary modes and those under 50 cm⁻¹ raised to that, which understates the entropy of what is loosely bound.", "°C": [200, 300, 400], "forward": {"rev-vdW-DF2_zero_point_change_to_the_top_eV": -0.17, "rev-vdW-DF2_prefactor_over_the_top_at_300_°C_per_s": "3.5e+12", "log10_rate_constant_per_s": {"rev-vdW-DF2": [7.6, 8.5, 9.2], "r²SCAN+rVV10": [7.5, 8.4, 9.1], "optB88-vdW": [6.3, 7.4, 8.2], "RPBE": [5.6, 6.9, 7.8], "range": [2.0, 1.6, 1.4], "range_without_RPBE": [1.3, 1.1, 1.0]}}, "backward": {"rev-vdW-DF2_zero_point_change_to_the_top_eV": -0.02, "rev-vdW-DF2_prefactor_over_the_top_at_300_°C_per_s": "1.0e+13", "log10_rate_constant_per_s": {"rev-vdW-DF2": [4.5, 6.0, 7.1], "r²SCAN+rVV10": [3.8, 5.4, 6.6], "optB88-vdW": [4.4, 6.0, 7.0], "RPBE": [4.7, 6.2, 7.2], "range": [0.9, 0.8, 0.6], "range_without_RPBE": [0.7, 0.6, 0.5]}}}, "in_rev-vdW-DF2": {"apart": {"Me-amd*": "N to 2 Ru (×2); C to 2 Ru", "CH3NC(CH2)NCH3*": "C to 1 Ru (×2); N to 2 Ru (×2)", "H*": "H to 3 Ru"}, "along_the_path": {"before": {"eV_against_the_top_on_the_structures_mesh": -0.42, "parting_C7–H8_Å": 1.1, "bonded": "N to 2 Ru (×2); C to 1 Ru"}, "top": {"eV_against_the_top_on_the_structures_mesh": 0.0, "parting_C7–H8_Å": 1.42, "bonded": "N to 2 Ru (×2); C to 1 Ru (×2); H to 1 Ru"}, "after": {"eV_against_the_top_on_the_structures_mesh": -0.74, "parting_C7–H8_Å": 3.01, "bonded": "N to 2 Ru (×2); C to 1 Ru (×2); H to 3 Ru"}}, "at_the_top": {"bonds_to_the_slab_Å": {"N5–Ru(s)": [2.04, 2.26], "C6–Ru(s)": [2.11], "C7–Ru(s)": [2.27], "H8–Ru(s)": [1.8], "N11–Ru(s)": [2.12, 2.15]}, "own_bonds_Å": {"C1–N5": 1.47, "N5–C6": 1.44, "C6–C7": 1.46, "C6–N11": 1.46, "N11–C12": 1.48}, "bader_charge_e": -0.77, "bader_charges_e": {"C1": 0.32, "N5": -0.98, "C6": 0.51, "C7": -0.1, "N11": -0.96, "C12": 0.3}, "work_function_eV": {"clean": 5.2, "with_it": 3.93}, "d_band_centre_of_the_bonded_atoms_when_clean_eV": -1.38, "largest_move_of_a_slab_atom_Å": 0.13, "wavenumbers_cm-1": "716i 114 132 157 173 201 233 242 271 295 353 366 374 444 537 561 736 746 847 935 1013 1043 1060 1073 1076 1117 1128 1162 1202 1378 1381 1386 1405 1420 1423 1431 1481 2889 2912 2960 2964 2969 2982 3023 3067", "structure_Å": "C1 0.00 0.00 2.71; H2 0.27 -0.64 3.57; H3 -0.91 0.58 2.95; H4 0.82 0.72 2.53; N5 -0.20 -0.82 1.51; C6 -1.22 -1.84 1.55; C7 -0.83 -3.14 2.09; H8 -0.47 -4.14 1.15; H9 0.12 -3.16 2.65; H10 -1.63 -3.74 2.54; N11 -2.64 -1.51 1.52; C12 -3.29 -1.43 2.85; H13 -2.90 -0.57 3.43; H14 -3.12 -2.35 3.43; H15 -4.37 -1.29 2.71; Ru(s) -0.72 -0.12 -0.34; Ru(s) 1.45 -1.47 0.11; Ru(s) -0.75 -2.95 -0.17; Ru(s) -3.35 -0.13 0.09; Ru(s) -3.43 -2.89 0.08"}}, "run_times": ["a search for a fragment's poses with the learned potential PET-MAD (71 atoms): 918 s on 16 vCPUs (Intel Xeon).", "a search for a step's saddles with the learned potential PET-MAD (71 atoms): 1,639 s on 16 vCPUs (Intel Xeon).", "rev-vdW-DF2 search for a saddle and its ends in our DFT code, with the learned potential PET-MAD choosing the steps (71 atoms): 495 s on 16 vCPUs (AMD EPYC).", "rev-vdW-DF2 relaxation of a slab in our DFT code (56 atoms): 27 s on 16 vCPUs (AMD EPYC).", "rev-vdW-DF2 single point on a slab in our DFT code, with a search for lower electronic states, 3 runs (56 to 71 atoms): 19 to 315 s each on 16 vCPUs (AMD EPYC).", "r²SCAN+rVV10 single point on a slab in our DFT code, with a search for lower electronic states, 2 runs (56 to 71 atoms): 126 to 134 s each on 16 vCPUs (AMD EPYC).", "optB88-vdW single point on a slab in our DFT code, with a search for lower electronic states, 2 runs (56 to 71 atoms): 45 to 83 s each on 16 vCPUs (AMD EPYC, Intel Xeon).", "RPBE single point on a slab in our DFT code, with a search for lower electronic states, 2 runs (56 to 71 atoms): 36 to 65 s each on 16 vCPUs (AMD EPYC, Intel Xeon).", "searches for saddles and their ends with a learned potential, and not DFT (71 atoms): 21 s on one shared H100.", "rev-vdW-DF2 force constants of an adsorbate by finite differences in our DFT code, 3 runs (71 atoms): 309 to 1,029 s each on 16 vCPUs (AMD EPYC, Intel Xeon)."]}